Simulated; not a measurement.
{"material": "amorphous SiO₂/largely crystalline HfO₂ with an oxide layer of 75% Li and 25% Sc", "family": "dipole layers between amorphous silica and largely crystalline hafnia", "design": {"dopant": "Li", "codopant": "Sc", "share": 25}, "added_cations_1e14_per_cm2": {"Li": 5.44, "Sc": 1.81}, "method": "Learned potentials made this structure. NEP89 quenched the two films, and PET-MAD relaxed them, and then, with every mass set to 25 u, melted the middle of the stack at 5000 K, held it at 3200 K for 4.5 ps, cooled it to 1400 K in 9 ps and then to 100 K, and relaxed it. r²SCAN at 500 eV (PAW, Γ point, dipole correction) then relaxed it for up to 12 steps, towards 0.12 eV/Å. Atoms tagged 0 stayed where the potentials put them, and those tagged 2 moved as one body. The undoped stacks' and crystalline oxides' values were calculated beforehand in the DFT code, with the same PAW files. A threshold shift is the vacuum step of a blank, which is the same stack with a layer of HfO₂, less this stack's.", "check_against_measurements": "This method missed its check: for six elements, differences between mean shifts were 0.32 V off, where 0.25 was allowed and predicting no change gives 0.44. That supports a large change's direction, and not its size. The other quantities are unchecked. No measured shift was compared for Li. Measured with Sc alone, in other stacks: −0.05 V for a whole film of its oxide, with fixed charge taken out (Adachi et al., ECS Transactions 11(4), 157, 2007).", "limits": "There is no silicon channel, gate metal or fixed charge, and the layer was put at the interface by hand. The potentials have no explicit long-range electrostatics. PET-MAD's energies favour large dipoles more than r²SCAN's do, so it probably exaggerates differences between layers. The slab's free faces can set its gap. The melt's height is fixed by an assumed volume for each oxide, which the added thickness mostly repeats.", "note": "This is one small glass. Its step scatters from glass to glass by 0.6 to 1.2 V, depending on the layer, so only the mean of many is a prediction. A state's shares are as the DFT code divides it among the atoms, and another division would give other shares.", "zero_of_the_shifts": "The blank only adds HfO₂ to HfO₂, which should shift nothing, yet its vacuum step lies 0.26 ± 0.05 V from that of the stack with no layer, for an unknown cause. So the zero of these shifts is unsure by about that much, and those from the blank were mostly more negative than the measured ones.", "threshold_shift_of_all_cells_V": {"mean": -0.676, "standard_error": 0.066, "cells": 127, "mean_from_the_stack_with_no_layer": -0.414}, "r2SCAN": {"vacuum_step_hafnia_less_silica_eV": -1.693, "slab_gap_eV": 3.587, "highest_filled_state_shares": {"O": 0.94, "Si": 0.05, "Hf": 0.0, "Li": 0.01, "Sc": 0.0}, "lowest_empty_state_shares": {"O": 0.39, "Si": 0.0, "Hf": 0.61, "Li": 0.0, "Sc": 0.0}, "threshold_shift_V": 0.049, "largest_force_left_eV_per_angstrom": 0.128, "dopants": {"Li": {"effective_coordination_number": 2.94, "oxygen_bond_angstrom": 1.996, "share_of_its_oxygens_on_Si": 0.44, "share_of_its_oxygens_on_Hf": 0.69}, "Sc": {"effective_coordination_number": 4.9, "oxygen_bond_angstrom": 2.08, "share_of_its_oxygens_on_Si": 0.8, "share_of_its_oxygens_on_Hf": 0.5}}, "Si_O_Si_bridges": 40, "oxygens_on_one_Si": 16, "O_O_bonds": 0}, "structure_from_the_learned_potentials": {"cell_angstrom": [10.5, 10.5, 28.0], "elements": "O O O O O O Si Si Si O O O Si O Si Si Si Si O O O O O Si O O O Si O O Si O O O Si O O O Si O O Si O O O O O Si Si O Si O O O O O Si O O Si O Si O Si Si Si O O Si O O O O Hf Hf O Hf Hf O O Hf O O O Hf O O O O O O O Hf O Hf O O O O O Hf Hf O O O Hf Hf Hf O Hf O Hf O O O Hf O Hf O O O O O Hf O O O O O Hf O O Hf O Hf O O O Hf O O Hf Hf O O Li Sc Li Li Li O Sc O Li O O Li O", "tags": "11001100000011010001100001110101101101101100000100001011100001010101011112222112122221212122212121222122211211112112121221211112221211111111221211111111111111", "positions_angstrom": [[8.968, 5.006, 12.273], [3.263, 5.086, 10.477], [2.245, 6.961, 6.038], [9.739, 0.756, 5.251], [10.418, 1.345, 10.687], [7.118, 9.954, 10.013], [4.377, 3.445, 6.819], [8.325, 4.834, 6.6], [2.793, 5.748, 6.966], [3.972, 4.904, 6.187], [1.731, 2.239, 8.89], [9.006, 8.667, 5.579], [5.044, 0.86, 12.044], [2.215, 3.423, 15.638], [6.05, 4.673, 8.828], [7.332, 9.445, 11.523], [5.438, 9.182, 6.656], [8.047, 7.608, 6.376], [8.058, 1.578, 7.022], [2.029, 2.872, 11.398], [3.823, 7.688, 10.818], [2.16, 9.079, 7.789], [0.265, 2.458, 6.828], [9.608, 6.411, 8.611], [4.755, 3.789, 8.38], [3.567, 4.167, 12.972], [5.79, 8.25, 15.134], [10.415, 10.294, 11.18], [3.973, 8.956, 5.98], [5.411, 3.184, 14.556], [6.451, 1.424, 6.9], [7.083, 4.26, 9.991], [5.444, 2.45, 12.039], [10.213, 9.863, 7.458], [10.174, 5.053, 11.229], [10.439, 3.827, 10.19], [1.187, 9.284, 5.381], [5.534, 6.081, 9.533], [5.466, 5.285, 18.012], [9.506, 5.06, 7.712], [9.511, 6.205, 10.214], [2.532, 4.407, 11.721], [5.422, 9.258, 8.299], [1.712, 4.614, 7.438], [3.032, 2.526, 6.706], [6.487, 8.022, 6.249], [5.645, 2.652, 6.188], [3.926, 6.49, 9.832], [9.346, 2.083, 6.162], [3.34, 6.514, 8.279], [2.411, 8.58, 6.253], [6.914, 4.845, 7.447], [6.3, 10.326, 12.472], [8.411, 7.38, 7.985], [0.423, 9.379, 9.976], [8.862, 10.091, 11.828], [0.926, 2.547, 10.26], [0.404, 7.352, 8.382], [8.251, 6.157, 5.663], [1.647, 2.975, 7.46], [6.047, 0.08, 6.096], [1.124, 2.232, 15.433], [5.942, 1.275, 8.433], [5.186, 3.758, 13.001], [10.173, 9.781, 5.838], [5.729, 10.453, 9.333], [8.738, 3.546, 5.678], [4.7, 0.364, 10.524], [0.667, 8.96, 8.402], [0.261, 4.386, 17.206], [0.589, 10.357, 12.64], [3.859, 0.726, 13.124], [2.419, 6.836, 17.523], [2.084, 4.381, 21.216], [9.081, 4.374, 21.222], [0.332, 0.239, 20.925], [0.337, 6.964, 22.318], [8.815, 5.147, 17.206], [1.979, 0.852, 15.13], [7.335, 5.49, 20.938], [9.124, 10.488, 17.303], [7.335, 0.24, 20.931], [5.586, 5.82, 22.749], [0.316, 2.961, 20.734], [3.833, 1.711, 22.317], [6.059, 5.055, 12.706], [2.082, 0.571, 22.734], [0.385, 1.716, 16.826], [5.58, 3.009, 22.702], [0.106, 2.547, 14.235], [2.092, 8.264, 22.681], [3.851, 8.213, 20.729], [0.328, 1.712, 22.316], [5.594, 0.685, 15.202], [3.842, 6.966, 22.317], [9.228, 6.834, 18.2], [9.087, 8.261, 22.694], [8.816, 0.468, 15.227], [2.088, 5.824, 22.74], [2.075, 3.011, 22.684], [5.587, 9.626, 21.213], [2.236, 4.949, 17.15], [9.083, 0.566, 22.742], [3.836, 0.24, 20.923], [5.592, 8.262, 22.692], [7.326, 2.406, 18.67], [7.575, 7.908, 18.637], [5.586, 4.375, 21.225], [2.18, 9.366, 19.054], [3.92, 2.554, 18.638], [6.812, 5.984, 17.38], [5.786, 9.611, 16.454], [5.578, 0.566, 22.74], [4.276, 4.439, 17.214], [2.023, 1.566, 18.837], [7.331, 1.712, 22.324], [3.698, 1.513, 16.958], [9.082, 9.625, 21.215], [3.711, 9.373, 16.915], [9.09, 5.819, 22.746], [3.841, 2.962, 20.736], [0.351, 9.491, 17.022], [3.839, 5.488, 20.932], [2.083, 0.108, 17.358], [5.709, 8.948, 18.55], [5.836, 4.08, 19.055], [5.535, 1.57, 19.049], [9.074, 3.009, 22.7], [7.329, 2.959, 20.739], [2.085, 9.63, 21.209], [8.991, 4.003, 19.077], [0.333, 5.487, 20.932], [3.694, 8.099, 18.52], [2.169, 4.117, 18.961], [0.275, 2.826, 18.65], [9.205, 1.483, 18.734], [7.945, 2.285, 13.568], [7.836, 8.822, 16.826], [9.46, 1.082, 13.524], [8.937, 6.062, 15.492], [0.331, 8.212, 20.732], [7.339, 6.966, 22.324], [7.071, 2.031, 15.323], [7.341, 8.21, 20.734], [8.906, 9.378, 19.08], [7.123, 6.983, 15.454], [3.901, 1.772, 14.942], [5.563, 8.133, 13.169], [9.608, 7.741, 16.297], [9.281, 4.955, 14.037], [7.611, 3.393, 16.797], [7.222, 5.754, 11.3], [7.182, 7.89, 11.846], [0.268, 8.262, 18.803], [4.858, 6.495, 18.822], [1.119, 5.25, 12.008], [2.238, 10.456, 13.36], [7.2, 0.887, 17.175]]}, "structure_after_r2SCAN": {"cell_angstrom": [10.5, 10.5, 28.0], "elements": "O O O O O O Si Si Si O O O Si O Si Si Si Si O O O O O Si O O O Si O O Si O O O Si O O O Si O O Si O O O O O Si Si O Si O O O O O Si O O Si O Si O Si Si Si O O Si O O O O Hf Hf O Hf Hf O O Hf O O O Hf O O O O O O O Hf O Hf O O O O O Hf Hf O O O Hf Hf Hf O Hf O Hf O O O Hf O Hf O O O O O Hf O O O O O Hf O O Hf O Hf O O O Hf O O Hf Hf O O Li Sc Li Li Li O Sc O Li O O Li O", "tags": "11001100000011010001100001110101101101101100000100001011100001010101011112222112122221212122212121222122211211112112121221211112221211111111221211111111111111", "positions_angstrom": [[8.968, 4.927, 12.236], [3.25, 5.016, 10.41], [2.245, 6.961, 6.038], [9.739, 0.756, 5.251], [10.43, 1.277, 10.661], [7.119, 9.924, 9.964], [4.377, 3.445, 6.819], [8.325, 4.834, 6.6], [2.793, 5.748, 6.966], [3.972, 4.904, 6.187], [1.731, 2.239, 8.89], [9.006, 8.667, 5.579], [5.024, 0.797, 11.981], [2.162, 2.958, 15.497], [6.05, 4.673, 8.828], [7.286, 9.358, 11.458], [5.438, 9.182, 6.656], [8.047, 7.608, 6.376], [8.058, 1.578, 7.022], [2.031, 2.832, 11.4], [3.905, 7.523, 10.952], [2.16, 9.079, 7.789], [0.265, 2.458, 6.828], [9.608, 6.411, 8.611], [4.755, 3.789, 8.38], [3.629, 4.186, 12.91], [5.567, 7.726, 14.911], [10.408, 10.229, 11.147], [3.973, 8.956, 5.98], [5.308, 2.837, 14.522], [6.451, 1.424, 6.9], [7.05, 4.225, 10.009], [5.416, 2.388, 11.972], [10.213, 9.863, 7.458], [10.193, 5.011, 11.225], [10.43, 3.776, 10.195], [1.187, 9.284, 5.381], [5.535, 6.07, 9.522], [5.259, 4.715, 17.96], [9.506, 5.06, 7.712], [9.529, 6.17, 10.212], [2.55, 4.364, 11.691], [5.422, 9.258, 8.299], [1.712, 4.614, 7.438], [3.032, 2.526, 6.706], [6.487, 8.022, 6.249], [5.645, 2.652, 6.188], [3.932, 6.423, 9.832], [9.346, 2.083, 6.162], [3.34, 6.514, 8.279], [2.411, 8.58, 6.253], [6.914, 4.845, 7.447], [6.327, 10.321, 12.399], [8.411, 7.38, 7.985], [0.467, 9.332, 9.967], [8.84, 9.952, 11.742], [0.923, 2.503, 10.267], [0.404, 7.352, 8.382], [8.251, 6.157, 5.663], [1.647, 2.975, 7.46], [6.047, 0.08, 6.096], [1.061, 1.771, 15.316], [5.942, 1.275, 8.433], [5.182, 3.603, 13.048], [10.173, 9.781, 5.838], [5.737, 10.449, 9.308], [8.738, 3.546, 5.678], [4.673, 0.3, 10.472], [0.667, 8.96, 8.402], [0.089, 3.873, 17.071], [0.542, 10.225, 12.607], [3.798, 0.598, 12.993], [2.22, 6.312, 17.361], [1.912, 3.747, 21.102], [8.909, 3.741, 21.108], [0.16, -0.394, 20.81], [0.165, 6.331, 22.203], [8.617, 4.583, 17.048], [1.921, 0.404, 14.998], [7.163, 4.856, 20.823], [8.932, 9.898, 17.191], [7.163, -0.393, 20.817], [5.414, 5.187, 22.634], [0.144, 2.328, 20.619], [3.661, 1.078, 22.203], [6.203, 4.857, 12.919], [1.91, -0.062, 22.62], [0.333, 1.257, 16.695], [5.408, 2.375, 22.588], [0.05, 2.144, 14.142], [1.92, 7.631, 22.566], [3.679, 7.58, 20.615], [0.156, 1.079, 22.202], [5.435, 0.219, 15.095], [3.67, 6.333, 22.203], [9.065, 6.308, 17.94], [8.916, 7.628, 22.58], [8.62, 0.084, 15.104], [1.916, 5.191, 22.626], [1.903, 2.378, 22.569], [5.415, 8.993, 21.099], [2.064, 4.428, 17.045], [8.912, -0.067, 22.628], [3.664, -0.393, 20.808], [5.42, 7.629, 22.578], [7.16, 1.808, 18.58], [7.388, 7.335, 18.467], [5.414, 3.742, 21.111], [2.012, 8.795, 18.925], [3.765, 1.997, 18.539], [6.634, 5.42, 17.433], [5.593, 9.042, 16.25], [5.406, -0.068, 22.626], [4.106, 3.876, 17.116], [1.865, 0.998, 18.747], [7.159, 1.079, 22.21], [3.56, 0.984, 16.867], [8.911, 8.992, 21.101], [3.54, 8.829, 16.764], [8.918, 5.185, 22.632], [3.669, 2.328, 20.622], [0.199, 9.045, 16.859], [3.667, 4.855, 20.818], [1.934, -0.413, 17.236], [5.535, 8.32, 18.367], [5.619, 3.483, 18.976], [5.368, 0.981, 18.953], [8.902, 2.376, 22.586], [7.157, 2.326, 20.625], [1.913, 8.997, 21.095], [8.828, 3.426, 18.963], [0.161, 4.854, 20.817], [3.51, 7.548, 18.368], [1.983, 3.55, 18.849], [0.117, 2.284, 18.519], [9.065, 0.914, 18.578], [7.902, 2.164, 13.649], [7.644, 8.3, 16.673], [9.296, 0.808, 13.461], [8.473, 5.365, 15.288], [0.159, 7.578, 20.617], [7.167, 6.333, 22.21], [6.922, 1.537, 15.29], [7.169, 7.577, 20.62], [8.737, 8.785, 18.954], [6.648, 6.138, 14.786], [3.792, 1.412, 14.9], [4.987, 7.728, 12.534], [9.096, 7.096, 15.969], [8.475, 4.141, 13.796], [7.366, 2.857, 16.764], [7.248, 5.655, 11.343], [7.098, 7.797, 11.736], [0.074, 7.643, 18.62], [4.564, 5.894, 18.736], [1.149, 5.225, 11.968], [2.226, 10.163, 13.243], [7.026, 0.333, 17.073]]}, "run_times": ["melt and quench of 2 cells with the learned potential PET-MAD, 64 runs (158 atoms): 2,094 to 6,253 s each on 4 vCPUs (AMD EPYC, Intel Xeon).", "r²SCAN relaxation, 127 runs (158 atoms): 86 to 1,004 s each on 16 vCPUs (AMD EPYC, Intel Xeon).", "HSE06 single point, 4 runs (158 atoms): 359 to 595 s each on 16 vCPUs (AMD EPYC, Intel Xeon)."]}